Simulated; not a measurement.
{"material": "amorphous SiO₂/largely crystalline HfO₂ with an oxide layer of 75% Ba and 25% Ga", "family": "dipole layers between amorphous silica and largely crystalline hafnia", "design": {"dopant": "Ba", "codopant": "Ga", "share": 25}, "added_cations_1e14_per_cm2": {"Ba": 5.44, "Ga": 1.81}, "method": "Learned potentials made this structure. NEP89 quenched the two films, and PET-MAD relaxed them, and then, with every mass set to 25 u, melted the middle of the stack at 5000 K, held it at 3200 K for 4.5 ps, cooled it to 1400 K in 9 ps and then to 100 K, and relaxed it. r²SCAN at 500 eV (PAW, Γ point, dipole correction) then relaxed it for up to 12 steps, towards 0.12 eV/Å. Atoms tagged 0 stayed where the potentials put them, and those tagged 2 moved as one body. The undoped stacks' and crystalline oxides' values were calculated beforehand in the DFT code, with the same PAW files. A threshold shift is the vacuum step of a blank, which is the same stack with a layer of HfO₂, less this stack's.", "check_against_measurements": "This method missed its check: for six elements, differences between mean shifts were 0.32 V off, where 0.25 was allowed and predicting no change gives 0.44. That supports a large change's direction, and not its size. The other quantities are unchecked. No measured shift was compared for Ba. No measured shift was compared for Ga.", "limits": "There is no silicon channel, gate metal or fixed charge, and the layer was put at the interface by hand. The potentials have no explicit long-range electrostatics. PET-MAD's energies favour large dipoles more than r²SCAN's do, so it probably exaggerates differences between layers. The slab's free faces can set its gap. The melt's height is fixed by an assumed volume for each oxide, which the added thickness mostly repeats.", "note": "This is one small glass. Its step scatters from glass to glass by 0.6 to 1.2 V, depending on the layer, so only the mean of many is a prediction. A state's shares are as the DFT code divides it among the atoms, and another division would give other shares.", "zero_of_the_shifts": "The blank only adds HfO₂ to HfO₂, which should shift nothing, yet its vacuum step lies 0.26 ± 0.05 V from that of the stack with no layer, for an unknown cause. So the zero of these shifts is unsure by about that much, and those from the blank were mostly more negative than the measured ones.", "threshold_shift_of_all_cells_V": {"mean": -0.986, "standard_error": 0.088, "cells": 128, "mean_from_the_stack_with_no_layer": -0.721}, "r2SCAN": {"vacuum_step_hafnia_less_silica_eV": -0.49, "slab_gap_eV": 3.897, "highest_filled_state_shares": {"Si": 0.0, "O": 0.96, "Hf": 0.04, "Ba": 0.0, "Ga": 0.0}, "lowest_empty_state_shares": {"Si": 0.06, "O": 0.59, "Hf": 0.04, "Ba": 0.1, "Ga": 0.21}, "threshold_shift_V": -1.376, "largest_force_left_eV_per_angstrom": 0.093, "dopants": {"Ba": {"effective_coordination_number": 5.47, "oxygen_bond_angstrom": 2.701, "share_of_its_oxygens_on_Si": 0.61, "share_of_its_oxygens_on_Hf": 0.46}, "Ga": {"effective_coordination_number": 3.84, "oxygen_bond_angstrom": 1.892, "share_of_its_oxygens_on_Si": 0.57, "share_of_its_oxygens_on_Hf": 0.43}}, "Si_O_Si_bridges": 42, "oxygens_on_one_Si": 12, "O_O_bonds": 0}, "structure_from_the_learned_potentials": {"cell_angstrom": [10.5, 10.5, 30.0], "elements": "Si O O O O Si O Si O O O O O O O O Si O O O O Si Si O Si Si Si Si O O O O O O O O O Si O O O Si Si O O O Si O Si Si Si Si O O Si O O O O O O O Si Si O O Si Si O Si O O O O O O O Hf O O O O O O Hf Hf Hf Hf Hf Hf Hf O O Hf Hf Hf Hf Hf Hf Hf Hf Hf Hf O O O O O Hf O O O Hf O O Hf O O O O O O O O O O O O O Hf O O Hf O O O O O Hf O O O O O O O Ba O Ga O O O Ba Ba Ba O O Ga O Ba Ba", "tags": "00000110011001011111111110001000100000011011111001110100100101001111111022111212111212111222212111111221221221112122111222122212221122221112211211111111111111111", "positions_angstrom": [[9.438, 1.567, 7.594], [3.667, 6.087, 7.754], [10.252, 8.343, 5.974], [7.912, 2.169, 7.747], [0.241, 3.894, 8.875], [1.862, 5.495, 11.956], [2.603, 4.097, 12.102], [0.986, 3.529, 7.502], [6.335, 0.138, 7.509], [7.065, 5.392, 11.596], [3.781, 8.404, 14.189], [3.45, 8.221, 9.277], [4.907, 9.695, 5.617], [1.061, 0.443, 14.355], [9.073, 8.654, 8.473], [2.505, 1.53, 12.596], [10.342, 4.52, 13.951], [0.399, 8.442, 14.735], [1.169, 5.695, 10.517], [4.514, 2.719, 11.253], [2.926, 6.684, 12.304], [6.336, 6.72, 11.034], [10.371, 9.964, 14.978], [9.398, 4.272, 10.995], [10.3, 5.046, 9.885], [6.342, 1.71, 7.864], [2.511, 9.424, 8.687], [1.383, 8.343, 6.177], [10.469, 10.323, 16.569], [2.467, 2.821, 7.624], [5.47, 8.047, 7.557], [5.261, 2.635, 7.048], [5.994, 0.509, 11.659], [9.355, 0.16, 6.813], [1.267, 4.969, 6.828], [10.402, 2.577, 6.738], [9.43, 6.233, 9.214], [3.481, 10.419, 6.028], [10.253, 1.352, 8.988], [1.798, 10.269, 9.837], [5.335, 6.483, 9.774], [2.72, 5.62, 6.507], [2.941, 2.636, 11.489], [7.223, 2.823, 11.704], [6.065, 1.958, 9.422], [5.47, 7.248, 12.342], [1.739, 1.912, 13.99], [7.583, 8.795, 6.228], [6.082, 9.27, 6.693], [5.933, 1.939, 11.035], [4.181, 7.046, 13.342], [9.062, 7.72, 9.806], [2.229, 6.995, 5.743], [0.069, 0.718, 11.524], [9.071, 9.065, 6.884], [2.196, 9.582, 5.458], [0.549, 3.053, 13.941], [1.453, 8.596, 7.783], [3.56, 4.339, 5.84], [7.505, 7.726, 10.486], [3.37, 10.364, 7.669], [9.986, 8.269, 10.962], [4.518, 7.212, 8.566], [3.714, 2.834, 6.527], [8.899, 10.221, 14.466], [8.757, 4.344, 13.463], [0.099, 1.273, 17.285], [8.079, 4.177, 11.927], [2.899, 2.338, 14.974], [0.808, 1.094, 10.187], [1.938, 2.292, 10.266], [3.457, 1.497, 5.598], [0.245, 9.798, 22.515], [3.75, 2.024, 22.723], [9.251, 2.138, 17.142], [1.978, 8.603, 20.85], [5.487, 3.436, 20.795], [7.248, 0.552, 24.104], [3.662, 3.427, 18.825], [7.244, 9.798, 22.517], [7.339, 0.916, 18.884], [5.489, 5.987, 20.535], [5.517, 1.589, 17.038], [5.496, 6.959, 24.535], [7.185, 4.842, 20.378], [3.748, 0.55, 24.103], [8.909, 2.181, 19.354], [7.247, 10.013, 20.407], [2.013, 7.348, 19.117], [1.996, 8.389, 23.0], [8.997, 3.142, 23.019], [8.995, 4.516, 24.489], [1.998, 1.702, 24.539], [9.047, 7.376, 18.997], [5.497, 8.389, 22.999], [0.209, 9.93, 20.443], [2.001, 2.142, 19.343], [5.48, 2.041, 18.959], [5.464, 7.438, 18.972], [3.807, 4.8, 20.368], [3.725, 10.016, 20.398], [7.246, 5.808, 24.114], [3.746, 5.809, 24.113], [5.492, 8.631, 20.76], [8.996, 6.958, 24.535], [5.495, 9.763, 24.466], [7.298, 8.714, 18.812], [1.994, 4.516, 24.488], [5.498, 3.14, 23.02], [2.049, 5.934, 20.598], [7.199, 6.168, 18.663], [5.482, 0.64, 20.507], [0.246, 5.808, 24.113], [0.336, 6.112, 18.747], [3.745, 4.548, 22.534], [0.248, 0.552, 24.103], [7.266, 3.47, 18.843], [0.652, 5.574, 13.024], [0.132, 0.868, 18.888], [0.246, 4.55, 22.533], [5.496, 4.517, 24.488], [7.247, 4.55, 22.533], [1.928, 0.638, 20.687], [0.247, 2.027, 22.724], [9.0, 9.761, 24.468], [1.995, 6.958, 24.533], [3.623, 0.922, 18.867], [3.747, 7.272, 22.718], [0.246, 7.272, 22.716], [8.997, 8.387, 23.0], [8.998, 8.621, 20.812], [8.914, 3.456, 20.917], [1.999, 3.141, 23.019], [8.998, 1.701, 24.541], [7.246, 7.271, 22.717], [7.249, 2.026, 22.725], [0.236, 3.372, 19.086], [0.286, 8.623, 18.901], [0.261, 4.856, 20.413], [5.5, 1.701, 24.542], [1.998, 9.763, 24.468], [2.064, 3.43, 20.907], [9.001, 0.666, 20.74], [3.742, 9.797, 22.515], [2.09, 7.149, 16.68], [3.761, 6.144, 18.692], [2.722, 4.321, 16.482], [8.983, 5.93, 20.482], [3.816, 7.421, 15.88], [5.237, 7.914, 16.876], [3.646, 8.707, 18.868], [10.441, 5.226, 15.423], [1.544, 9.1, 12.246], [8.005, 4.741, 16.634], [7.322, 10.156, 16.593], [1.554, 1.957, 17.19], [9.189, 7.25, 16.92], [0.276, 7.089, 16.032], [4.236, 6.004, 14.617], [3.518, 0.243, 16.364], [8.259, 10.176, 11.985]]}, "structure_after_r2SCAN": {"cell_angstrom": [10.5, 10.5, 30.0], "elements": "Si O O O O Si O Si O O O O O O O O Si O O O O Si Si O Si Si Si Si O O O O O O O O O Si O O O Si Si O O O Si O Si Si Si Si O O Si O O O O O O O Si Si O O Si Si O Si O O O O O O O Hf O O O O O O Hf Hf Hf Hf Hf Hf Hf O O Hf Hf Hf Hf Hf Hf Hf Hf Hf Hf O O O O O Hf O O O Hf O O Hf O O O O O O O O O O O O O Hf O O Hf O O O O O Hf O O O O O O O Ba O Ga O O O Ba Ba Ba O O Ga O Ba Ba", "tags": "00000110011001011111111110001000100000011011111001110100100101001111111022111212111212111222212111111221221221112122111222122212221122221112211211111111111111111", "positions_angstrom": [[9.438, 1.567, 7.594], [3.667, 6.087, 7.754], [10.252, 8.343, 5.974], [7.912, 2.169, 7.747], [0.241, 3.894, 8.875], [1.814, 5.424, 11.99], [2.571, 4.036, 12.136], [0.986, 3.529, 7.502], [6.335, 0.138, 7.509], [7.027, 5.352, 11.577], [3.68, 8.301, 14.203], [3.45, 8.221, 9.277], [4.907, 9.695, 5.617], [0.933, 0.304, 14.312], [9.073, 8.654, 8.473], [2.444, 1.461, 12.612], [10.262, 4.406, 13.953], [0.28, 8.293, 14.718], [1.127, 5.651, 10.554], [4.472, 2.659, 11.267], [2.87, 6.624, 12.298], [6.306, 6.693, 11.043], [10.25, 9.813, 14.957], [9.343, 4.232, 10.957], [10.269, 5.028, 9.889], [6.342, 1.71, 7.864], [2.511, 9.424, 8.687], [1.383, 8.343, 6.177], [10.352, 10.154, 16.546], [2.467, 2.821, 7.624], [5.47, 8.047, 7.557], [5.261, 2.635, 7.048], [5.933, 0.456, 11.667], [9.355, 0.16, 6.813], [1.267, 4.969, 6.828], [10.402, 2.577, 6.738], [9.43, 6.233, 9.214], [3.481, 10.419, 6.028], [10.253, 1.352, 8.988], [1.784, 10.255, 9.834], [5.322, 6.469, 9.766], [2.72, 5.62, 6.507], [2.902, 2.578, 11.524], [7.176, 2.774, 11.674], [6.031, 1.913, 9.419], [5.42, 7.185, 12.352], [1.626, 1.781, 13.997], [7.583, 8.795, 6.228], [6.082, 9.27, 6.693], [5.886, 1.883, 11.032], [4.118, 6.963, 13.348], [9.039, 7.71, 9.806], [2.229, 6.995, 5.743], [0.042, 0.696, 11.518], [9.071, 9.065, 6.884], [2.196, 9.582, 5.458], [0.44, 2.926, 13.919], [1.453, 8.596, 7.783], [3.56, 4.339, 5.84], [7.481, 7.696, 10.49], [3.37, 10.364, 7.669], [9.952, 8.263, 10.966], [4.518, 7.212, 8.566], [3.714, 2.834, 6.527], [8.778, 10.077, 14.444], [8.692, 4.256, 13.424], [-0.091, 1.086, 17.301], [8.031, 4.127, 11.895], [2.75, 2.178, 15.026], [0.792, 1.072, 10.192], [1.916, 2.269, 10.278], [3.457, 1.497, 5.598], [0.021, 9.578, 22.532], [3.525, 1.804, 22.74], [9.04, 1.915, 17.147], [1.761, 8.389, 20.865], [5.272, 3.216, 20.805], [7.024, 0.332, 24.121], [3.446, 3.21, 18.85], [7.02, 9.578, 22.534], [7.128, 0.689, 18.914], [5.279, 5.768, 20.539], [5.316, 1.367, 17.078], [5.272, 6.739, 24.552], [6.974, 4.621, 20.388], [3.523, 0.331, 24.119], [8.692, 1.954, 19.385], [7.034, 9.783, 20.425], [1.805, 7.135, 19.15], [1.772, 8.169, 23.016], [8.773, 2.923, 23.036], [8.771, 4.297, 24.505], [1.774, 1.482, 24.556], [8.834, 7.165, 19.007], [5.272, 8.169, 23.016], [-0.003, 9.716, 20.46], [1.792, 1.93, 19.374], [5.273, 1.817, 18.998], [5.26, 7.218, 18.986], [3.592, 4.586, 20.388], [3.506, 9.796, 20.42], [7.022, 5.589, 24.131], [3.522, 5.589, 24.13], [5.278, 8.41, 20.768], [8.772, 6.738, 24.551], [5.271, 9.543, 24.483], [7.09, 8.493, 18.82], [1.77, 4.297, 24.505], [5.273, 2.921, 23.037], [1.836, 5.724, 20.619], [6.998, 5.946, 18.659], [5.27, 0.414, 20.534], [0.022, 5.588, 24.129], [0.134, 5.888, 18.751], [3.52, 4.329, 22.551], [0.023, 0.332, 24.119], [7.061, 3.245, 18.857], [0.607, 5.466, 13.063], [-0.085, 0.643, 18.887], [0.021, 4.33, 22.55], [5.272, 4.297, 24.505], [7.023, 4.331, 22.55], [1.7, 0.426, 20.708], [0.022, 1.807, 22.741], [8.775, 9.542, 24.484], [1.771, 6.738, 24.55], [3.41, 0.706, 18.902], [3.522, 7.052, 22.734], [0.021, 7.052, 22.733], [8.772, 8.168, 23.016], [8.783, 8.398, 20.815], [8.685, 3.236, 20.933], [1.774, 2.921, 23.036], [8.773, 1.481, 24.558], [7.022, 7.052, 22.733], [7.024, 1.807, 22.742], [0.009, 3.15, 19.116], [0.084, 8.414, 18.907], [0.048, 4.64, 20.431], [5.275, 1.481, 24.558], [1.773, 9.544, 24.484], [1.844, 3.22, 20.922], [8.794, 0.447, 20.763], [3.518, 9.577, 22.531], [1.925, 6.97, 16.657], [3.544, 5.92, 18.702], [2.523, 4.152, 16.557], [8.771, 5.714, 20.48], [3.649, 7.249, 15.88], [5.043, 7.723, 16.908], [3.429, 8.49, 18.887], [10.315, 5.072, 15.436], [1.528, 9.045, 12.245], [7.893, 4.509, 16.662], [7.162, 9.972, 16.604], [1.352, 1.793, 17.223], [9.021, 7.084, 16.912], [0.113, 6.949, 16.033], [4.144, 5.888, 14.587], [3.315, 0.059, 16.402], [8.241, 10.168, 11.963]]}, "run_times": ["melt and quench of 2 cells with the learned potential PET-MAD, 64 runs (161 atoms): 2,061 to 5,702 s each on 4 vCPUs (AMD EPYC, Intel Xeon).", "r²SCAN relaxation, 128 runs (161 atoms): 118 to 1,322 s each on 16 vCPUs (AMD EPYC, Intel Xeon).", "HSE06 single point, 4 runs (161 atoms): 533 to 965 s each on 16 vCPUs (AMD EPYC, Intel Xeon)."]}